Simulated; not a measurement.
{"compound": "Al2I6", "formula": "Al2I6", "g_per_mol": 815.4, "ligands_with_charges_guessed_from_their_bond_lengths": {"I": "[I-], bound 4 by 1 I, 2 by 1 I to 2 metal atoms"}, "crystal": "The start is a measured structure (Troyanov et al., 2004, Zeitschrift fuer Kristallographie (149,1979-) 219 88; COD 8104000). As it's used here, it's in P2_1/c and is made of molecules, with 2 Al2I6 in a primitive cell.", "method": "Plane-wave PAW DFT in VASP 6.6.1, at 520 eV, without spin–orbit coupling. rev-vdW-DF2 relaxed the crystal, with its cell and in its starting symmetry unless a mode at Γ proved clearly unstable, and the free molecule. r²SCAN-D4, r²SCAN+rVV10 and, in all but the dearest crystals, PBE0-D4 are single points on those structures. The compound is taken to stay this crystal and to evaporate whole: melting, other crystal forms, the loss of a ligand and decomposition weren't calculated, so a value doesn't show that it can be sublimed. Each molecule is in a cube that keeps it over 9 Å from its images, with a dipole correction. The crystal's k-mesh is 3×2×2 for its energies, in a primitive cell of 6.0×9.6×11.9 Å. PBE0's exact exchange is cut off at 7 Å in both phases. No other size of molecule was tried in the vapour. Every method shares rev-vdW-DF2's harmonic vibrations. The crystal has no thermal expansion or disorder, which overstates the entropy of sublimation and the pressure. The gas is ideal, with one conformer and any mirror image. Above its melting point the real pressure is the liquid's, which is lower. The vibrations come from finite differences, of 0.007 Å in the gas and 0.015 Å in the crystal, in a cell of 128 atoms at one k-point, with Phonopy and no dipole–dipole correction. Imaginary modes count as real, and none as under 8 cm⁻¹.", "known_errors": ["In a check against measurements, rev-vdW-DF2 met our marks for enthalpies and temperatures, but missed our mark for changes between like compounds. They're mostly halides, carbonyls, cyclopentadienyls and β-diketonates, with no amide or alkoxide. Some vibrations, single points and gases' shapes were redone after its first scores.", "On 69 measured crystals the enthalpy's mean error was 13% in rev-vdW-DF2, 13% in r²SCAN-D4, 19% in r²SCAN+rVV10 and 11% in PBE0-D4, with biases of +8%, +3%, +17% and +3%. Part of that is the measurements', as two of one compound differ by 13% on average, in the 39 that have several. In rev-vdW-DF2 the change between 92 like pairs was off by 14 kJ/mol (81% of its mean size), with the right sign in 40 of the 53 changes of 10 kJ/mol or more.", "On 29, the kelvins at which a measured pressure is reached were off by 8%, 12%, 8% and 12%, in that order of methods, and the pressures by a mean 1.0, 1.6, 1.0 and 1.7 powers of ten. For the 16 metal-organics, hypothetical packings included, log10 of the calculated pressure over the measured one averaged +1.2, +1.9, +0.1 and +2.4, and 9 M(acac)3's entropies of sublimation were 12 to 20% too high, which r²SCAN+rVV10's high enthalpies offset.", "Hypothetical packings were off by 24% in 25 enthalpies and 15% in 6 temperatures, in rev-vdW-DF2. The worst temperature, ZrBr4's, was off by -44%.", "A second DFT program, our DFT code, repeated 44 early crystals' static energies on the same structures. It differed by a mean 1.5% in r²SCAN+rVV10, but was always lower in rev-vdW-DF2: by 4 to 7% for compounds with carbon, and by up to 18% for halides.", "In small crystals, 680 eV (six tested) or finer grids (five) moved the static energies by 0.6% at most. Another 3 Å on the least vacuum and the mesh's least repeat (eleven) moved them by up to 0.3%, or 2% in SbI3. A larger cell for the vibrations moved six crystals' entropies by up to 1.6%, and their lowest optical modes by up to 7%, but in 39 whose first cell had forces of over 0.04 eV/Å it moved the entropy by up to 6%, and in 17 of those a low mode by 10 to 58%. ", "For a random 30 early molecules of over 35 atoms, a longer search of the gas's shapes, from another seed, gained at most 0.6 kJ/mol (0.3% of the static energy). "], "spin": {"net_unpaired_electrons": "0", "about": "No other spin of the crystal's own molecule was calculated. The monomer's spin was chosen separately."}, "sublimation": [{"change": "Al2I6, crystal → Al2I6, gas", "static_energy_kJ_per_mol": {"rev-vdW-DF2": 126.4, "r²SCAN-D4": 93.5, "r²SCAN+rVV10": 110.8, "PBE0-D4": 141.5, "range": "48.0 kJ/mol, 41% of their mean size"}, "enthalpy_at_298_K_kJ_per_mol": {"rev-vdW-DF2": 121.5, "r²SCAN-D4": 88.6, "r²SCAN+rVV10": 105.9, "PBE0-D4": 136.6, "range": "48.0 kJ/mol, 42% of their mean size"}, "entropy_at_298_K_and_1_bar_J_per_mol_K": 217, "zero_point_change_kJ_per_mol": -1.4}, {"change": "1/2 Al2I6, crystal → AlI3 (the monomer), gas", "static_energy_kJ_per_mol": {"rev-vdW-DF2": 114.8, "r²SCAN-D4": 98.7, "r²SCAN+rVV10": 109.7, "PBE0-D4": 130.3, "range": "31.6 kJ/mol, 28% of their mean size"}, "enthalpy_at_298_K_kJ_per_mol": {"rev-vdW-DF2": 110.0, "r²SCAN-D4": 93.9, "r²SCAN+rVV10": 104.9, "PBE0-D4": 125.5, "range": "31.6 kJ/mol, 29% of their mean size"}, "entropy_at_298_K_and_1_bar_J_per_mol_K": 179, "zero_point_change_kJ_per_mol": -1.4}], "vapour_pressure_over_the_crystal": {"°C": [25, 125, 175, 225], "log10_Pa": {"rev-vdW-DF2": [-4.6, 0.5, 2.2, 3.5], "r²SCAN-D4": [0.8, 4.7, 5.9, 6.9], "r²SCAN+rVV10": [-2.2, 2.4, 3.9, 5.1], "PBE0-D4": [-7.3, -1.5, 0.4, 2.0], "range": [8.1, 6.2, 5.5, 4.9]}, "K_at_which_it_is_133_Pa_(1_Torr)": {"rev-vdW-DF2": 446, "r²SCAN-D4": 326, "r²SCAN+rVV10": 390, "PBE0-D4": 504, "range": "178 K, 43% of their mean size"}, "share_of_the_molecules_there": {"Al2I6": {"rev-vdW-DF2": 0.8, "r²SCAN-D4": 1.0, "r²SCAN+rVV10": 0.99, "PBE0-D4": 0.86}, "AlI3 (the monomer)": {"rev-vdW-DF2": 0.2, "r²SCAN-D4": 0.0016, "r²SCAN+rVV10": 0.015, "PBE0-D4": 0.14}}}, "parts_of_the_first_static_energy_kJ_per_mol": {"parting_the_rigid_molecules_in_rev-vdW-DF2": 127.4, "their_relaxing_in_the_gas_in_rev-vdW-DF2": -1.0, "the_D4_term_of_r²SCAN-D4": 62.0, "the_D4_term_of_PBE0-D4": 148.8}, "in_rev-vdW-DF2": {"mean_bonds_Å": {"measured": {"Al–I": 2.558}, "relaxed_crystal": {"Al–I": 2.589}, "gas": {"Al–I": 2.584}}, "crystal": {"density_g_per_cm3": 4.154, "short_contacts_between_molecules_Å": {"I···I": 4.12}, "lowest_optical_modes_at_Γ_cm-1": "24 29 31 32 33 34 36 37 39 41 45 47", "space_group": "P2_1/c", "hall_symbol": "-P 2ybc", "cell_Å_and_degrees": [9.582, 6.018, 11.878, 90.0, 107.871, 90.0], "fractional_sites": "I 0.3302 0.2443 0.4512; I 0.3320 0.7519 0.7123; I 0.0007 0.7326 0.3806; Al 0.1961 0.4986 0.5486"}, "gas": {"Al2I6": {"search": "The learned potential OrbMol-v2 relaxed 8 shaken starts, with any groups turned, and no other isomer tried. DFT relaxed the shape that it has in the crystal's start, and the potential's lowest. They ended within 0.3 kJ/mol.", "ligand_atoms_at_bonding_distance": "Al has 4 I (×2)", "dipole_D": 0.65, "symmetry_within_0.3_Å": {"symmetry_number": 2}, "lowest_modes_cm-1": "9 28 38 44 52 59 62 72 74 90 132 140", "structure_Å": "I 1.271 -2.780 -2.457; I 1.950 -2.180 1.772; I -0.660 1.982 2.708; I -2.316 2.940 -1.171; I 1.472 1.109 -0.828; I -1.713 -1.072 -0.007; Al 0.915 -1.475 -0.373; Al -0.938 1.479 0.292"}, "AlI3 (the monomer)": {"search": "The learned potential OrbMol-v2 relaxed 24 shaken starts, with its groups turned and its ligands swung about the metal. DFT relaxed the shape that it has in the crystal's start, and the potential's lowest. They ended within 0.3 kJ/mol.", "net_unpaired_electrons": 0, "ligand_atoms_at_bonding_distance": "Al has 3 I", "dipole_D": 0.01, "symmetry_within_0.3_Å": {"symmetry_number": 6}, "lowest_modes_cm-1": "61 61 135 154 414 414", "structure_Å": "I -0.606 1.073 -2.140; I 2.026 0.722 1.213; I -1.421 -1.795 0.927; Al 0.000 0.000 0.000"}}}, "doubts": ["Some of these results are doubtful; see the notes after them."], "notes_on_the_results": {"doubts": ["Free Al2I6 has 1 mode under 15 cm⁻¹ in size. Unless it's only a group's turning, such a mode swings too far in the harmonic model, and each may overstate the pressure two to four times."]}, "run_times": ["r²SCAN single point on a molecule, to choose its spin, in VASP, 2 runs (4 to 8 atoms): 38 to 54 s each on 16 vCPUs (AMD EPYC, Intel Xeon).", "rev-vdW-DF2 relaxation of a crystal and its cell in VASP (16 atoms): 159 s on 16 vCPUs (AMD EPYC).", "rev-vdW-DF2 force constants of a crystal by finite differences in VASP, 2 runs (128 atoms): 4,618 to 4,737 s each on 16 vCPUs (AMD EPYC).", "phonons and free energies from the force constants, in Phonopy (16 atoms): 2 s on 4 vCPUs (AMD EPYC).", "single points on a crystal, up to r²SCAN+rVV10, in VASP (16 atoms): 104 s on 16 vCPUs (AMD EPYC).", "single points on a crystal, up to PBE0, in VASP (16 atoms): 626 s on 16 vCPUs (AMD EPYC).", "rev-vdW-DF2 single point on a molecule in its crystal's shape, in VASP (8 atoms): 57 s on 16 vCPUs (AMD EPYC).", "a search of a molecule's shapes, with the learned potential OrbMol-v2, 2 runs (4 to 8 atoms): 14 to 16 s each on 8 vCPUs (AMD EPYC).", "rev-vdW-DF2 relaxation of a molecule in VASP, 4 runs (4 to 8 atoms): 84 to 263 s each on 16 vCPUs (AMD EPYC).", "rev-vdW-DF2 force constants of a molecule by finite differences in VASP, 2 runs (4 to 8 atoms): 220 to 764 s each on 16 vCPUs (AMD EPYC, Intel Xeon).", "single points on a molecule, up to r²SCAN+rVV10, in VASP, 2 runs (4 to 8 atoms): 155 to 206 s each on 16 vCPUs (AMD EPYC).", "single points on a molecule, up to PBE0, in VASP, 2 runs (4 to 8 atoms): 64 to 80 s each on 16 vCPUs (AMD EPYC, Intel Xeon)."]}